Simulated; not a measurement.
{"formula": "C8H6Cl2O4", "space_group": "Pnma", "property": "point defect", "of": {"defect": "Cl vacancy"}, "method": {"name": "DD-RSH-CAM supercell at one k-point, with the atoms held where r²SCAN+rVV10 left them after a search in PBEsol, and corrected for its size", "program": "VASP 6.6.1, with our DFT code for the band gap and the permittivities, and pydefect 0.10.1 for the correction", "known_error": "Seven anion vacancies' levels were 0.2 eV from measured ones on average."}, "notes": ["Charges from +3 to −1 were calculated, in a supercell of 160 atoms whose images lie 10.8 Å apart. There, at one mean-value k-point, away from Γ, VASP relaxed eight defect structures with PBEsol, and then, with r²SCAN+rVV10, the best at each charge that the defect held. A relaxation stops, often at its first step in the second functional, once it is predicted to gain under 4 meV more in the first or 8 meV in the second, and that gain is counted. One that runs out of steps may have up to 50 meV left. The size correction (after Kumagai and Oba) uses a static permittivity of 3.5 to 4.0 by axis.", "In our tests on nine oxides of Zn, Cd or main-group metals, DD-RSH-CAM's gap was always wider than the measured one, by 0.7 eV on average. So this gap may be too wide, and levels may lie nearer one edge or both than is given."], "caution": "Some of these results are doubtful; see the notes after them.", "structure": {"cell": {"a": 9.891, "b": 15.994, "c": 5.403}, "sites": [["C", "4c", 0.1103, 0.25, 0.1661], ["C", "4c", 0.2841, 0.25, 0.7395], ["C", "8d", 0.0112, 0.59, 0.7069], ["C", "8d", 0.1429, 0.1701, 0.036], ["C", "8d", 0.2312, 0.1719, 0.8436], ["H", "8d", 0.0261, 0.0997, 0.48], ["H", "8d", 0.0478, 0.5265, 0.7313], ["H", "8d", 0.0904, 0.6346, 0.7514], ["O", "4c", 0.0667, 0.25, 0.3763], ["O", "4c", 0.3648, 0.25, 0.567], ["O", "8d", 0.099, 0.0971, 0.1185], ["Cl", "8d", 0.2163, 0.5804, 0.2094]], "relaxed_in": "r²SCAN+rVV10", "starting_structure": "a measured one from the Crystallography Open Database"}, "values": {"host_band_gap_eV": 3.52, "stable_charges": [0], "further_charges_may_be_stable": true, "transition_levels": []}, "ground_state": {"method": "r²SCAN+rVV10", "program": "our DFT code", "energy_above_hull_meV_per_atom": 367, "magnetic_order": "none"}, "notes_on_the_results": {"notes": ["VASP then ran DD-RSH-CAM on three of the defect's structures and on the perfect cell, with the atoms held. Those are the states that were stable in r²SCAN or might become so, and the hybrid hasn't tested any other charge. The valence-band top is the perfect cell's highest level, moved by r²SCAN's step from its k-point to the true top, and the gap of 3.5 eV is DD-RSH-CAM's by our DFT code. DD-RSH-CAM's share of exact exchange falls from 100% at short range to 33% at long range, which is the inverse of the crystal's electronic permittivity, and is half way between at 0.4 Å.", "The defect is neutral at every Fermi level, with no level found in the gap. No positive state was found to be stable in the gap. No negative state was found to be stable in the gap (though the crossing (0/−1) lies only 0.24 eV inside the conduction band).", "Counting from the valence-band top, the study from r²SCAN+rVV10's energies, in HSE06's gap of 1.9 eV, has no level in the gap.", "At a charge of 0, with one unpaired electron and 70% of the atoms' spin on one C, its nearest C (at first 1.71 Å away) moves by under 0.05 Å on average.", "At a charge of −1, DD-RSH-CAM leaves a force of 1.3 eV/Å, net of any in the perfect cell, on an atom of a localised state that misses being stable by 0.24 eV, so that state might gain up to some tenths of an eV by relaxing.", "In our runs such a defect very seldom keeps an odd electron at every Fermi level, so another stable charge and its level may well have been missed.", "The remaining notes are on the crystal's structure and ground state.", "Its volume ends 6% smaller than in the measured structure from which it began. The calculation leaves out thermal and zero-point expansion.", "In our tests on crystals of molecules, so narrow a gap in r²SCAN+rVV10 was typically 25 to 40% narrower than HSE06's, which may itself be too narrow."]}, "run_times": {"this_property": ["Our DFT code, r²SCAN DFPT permittivity and Born charges with their ground state (80 atoms, 24 k-points, further k-points of its own for the field's response): 5.0 min on 16 vCPUs (Intel Xeon).", "Our DFT code, RPA@r²SCAN dielectric matrix at one q-point with its ground state (80 atoms, 2 k-points, 3,566 empty bands, 100 eV screening cutoff): 11 min on 16 vCPUs (Intel Xeon).", "Our DFT code, DD-RSH-CAM single point (80 atoms, 8 k-points): 4.2 min on 32 vCPUs (Intel Xeon).", "Our DFT code, DD-RSH-CAM's screened stand-in single point with band energies (80 atoms, 8 k-points, bands at 1 k-point): 4.9 min on 32 vCPUs (Intel Xeon).", "Our DFT code, r²SCAN single point, 2 runs (80 atoms): 6 s (12 k-points) and 40 s (48 k-points) on 16 vCPUs.", "Our DFT code, r²SCAN single point with band energies, 4 runs (80 atoms): from 13 s (30 k-points, bands at 4 k-points) to 50 s (12 k-points, bands at 39 k-points) on 16 vCPUs, summing to 92 s.", "Our DFT code, HSE06 single point with band energies (80 atoms, 8 k-points, bands at 1 k-point): 2.1 min on 32 vCPUs (Intel Xeon).", "Our DFT code, r²SCAN DFPT Γ-point phonons, permittivity and Born charges with their ground state (80 atoms, 24 k-points, further k-points of its own for the field's response): 24 min on 16 vCPUs (Intel Xeon).", "pydefect, finite-size charge corrections, 9 runs: 2 to 4 s each on 4 vCPUs, summing to 26 s.", "Its runs, timed or not, include those on the perfect crystal, and the semilocal search for the defect's structures."]}}